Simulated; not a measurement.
{"formula": "BaSrCu2As2", "space_group": "P-3m1", "property": "Bader charges", "method": {"name": "r²SCAN, with Bader's analysis of the density", "program": "our DFT code", "known_error": "In our tests on over 100 crystals, our DFT code's and VASP's mean charges of an element differed by 0.01 e in the median, and by about 0.3 e at most, in perchlorates, where our DFT code's match a calculation with all the electrons."}, "notes": ["A Bader charge is not an oxidation state: in a salt it's usually smaller, and in an alloy it also counts how the atoms share the space.", "Our own script averages the atoms' charges, and gives any maximum of the density on a bond between two like atoms of a non-metal or metalloid to those atoms.", "Electrons between the atoms, as in an electride, count as an atom's unless the density has a maximum there."], "caution": "The crystal's structure or ground state is in some doubt; see the notes after the results.", "structure": {"cell": {"a": 4.289, "c": 8.913}, "sites": [["Ba", "1a", 0, 0, 0], ["Sr", "1b", 0, 0, 0.5], ["Cu", "2d", "1/3", "2/3", 0.2628], ["As", "2d", "1/3", "2/3", 0.7385]], "relaxed_in": "r²SCAN", "starting_structure": "a calculated one from the Open Quantum Materials Database"}, "values": {"mean_charges_e": {"Ba": 1.3, "Sr": 1.42, "Cu": -0.1, "As": -1.26}, "mean_basin_volumes_Å3": {"Ba": 26.6, "Sr": 18.8, "Cu": 18.3, "As": 30.0}}, "ground_state": {"method": "r²SCAN", "program": "our DFT code", "energy_above_hull_meV_per_atom": 1, "magnetic_order": "none"}, "notes_on_the_results": {"notes": ["The remaining notes are on the crystal's structure and ground state.", "The ground state's bands, in r²SCAN, touch or overlap only slightly, and that functional can close a real gap."]}, "run_times": {"this_property": ["Our DFT code, r²SCAN single point with Bader charges (6 atoms, 882 k-points): 20 s on 4 vCPUs (AMD EPYC)."]}}